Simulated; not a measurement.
{"formula": "K2AgAuF6", "space_group": "I4/mmm", "property": "effective masses", "method": {"name": "r²SCAN without spin–orbit coupling or phonons, as the bare bands' conductivity masses, averaged over each edge's carriers at 300 K", "program": "The DFT code and BoltzTraP2 26.3.1", "known_error": "We have no test on the edges of a gap that may lie between d levels, whose masses depend strongly on the functional."}, "notes": ["A carrier's mass is the harmonic mean over directions.", "The distance to the next band is the least at one k-point, among the states within 0.1 eV of the edge.", "Spin–orbit coupling on its heavy atoms can change the masses markedly.", "Values are capped at 50 mₑ. A heavier mass is only rough, and the interpolation's noise can make it far too light.", "Coordinates of k are in the reciprocal axes of the conventional cell.", "The remaining notes are on the crystal's structure and ground state.", "r²SCAN puts Cu's and Ag's filled d levels too high, so such a compound's gap is typically 1 to 2 eV too narrow, and can close."], "caution": "Some of these results are doubtful; see the notes after them.", "structure": {"cell": {"a": 6.076, "c": 9.486}, "sites": [["K", "4d", 0, 0.5, 0.25], ["Ag", "2a", 0, 0, 0], ["Au", "2b", 0, 0, 0.5], ["F", "4e", 0, 0, 0.2252], ["F", "8h", 0.2681, 0.2681, 0]], "relaxed_in": "r²SCAN", "starting_structure": "a calculated one from the Open Quantum Materials Database"}, "values": {"electron_mass_mₑ": 0.62, "electron_masses_by_direction_mₑ": {"in the ab plane": 0.41, "along c": "over 50"}, "electron_density_of_states_mass_mₑ": 3.6, "effective_density_of_conduction_states_at_300_K_per_cm3": 1.7e+20, "conduction_bottom_at": "zone-boundary point k = (0.5, 0, 0.5)", "distance_to_the_next_conduction_band_eV": 3.08, "hole_mass_mₑ": 1.1, "hole_masses_by_direction_mₑ": {"in the ab plane": 2.1, "along c": 0.58}, "hole_density_of_states_mass_mₑ": 3.3, "effective_density_of_valence_states_at_300_K_per_cm3": 1.5e+20, "valence_top_at": "near k = (0.22, 0, 0)", "distance_to_the_next_valence_band_eV": 1.31}, "ground_state": {"method": "r²SCAN", "program": "dft", "energy_above_hull_meV_per_atom": 67, "magnetic_order": "none"}, "notes_on_the_results": {"notes": ["Electrons, whose edge lies at the zone-boundary point k = (0.5, 0, 0.5): 0.41 mₑ in the ab plane and 100 along c, with a harmonic mean of 0.62. Their density-of-states mass, with all bands and valleys, is 3.60 mₑ. At the edge's own wavevector, the next band lies 3.92 eV higher. Among the states within 0.1 eV of the edge, that vertical distance falls to about 3.08 eV.", "The gap of these bands, 0.29 eV, is well under HSE06's with spin–orbit coupling, 1.01, so their edges may be other states than the real ones, or have other shapes."]}, "run_times": {"this_property": ["r²SCAN single point with band energies, 2 runs (10 atoms, 5×5×5 k-mesh): 8 s (bands at 2 k-points) and 19 s (bands at 40 k-points) on 4 vCPUs (Intel Xeon).", "r²SCAN single point with band energies, 5 runs (10 atoms, 5×5×5 k-mesh): from 4 s (bands at 193 k-points) to 7 s (bands at 257 k-points) on 16 vCPUs, summing to 24 s.", "BoltzTraP2, band interpolation and Boltzmann transport (10 atoms, 2 bands, 708 irreducible k-points): 19 s on 4 vCPUs (Intel Xeon).", "Together these used 9.5 vCPU-minutes."]}}